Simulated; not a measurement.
{"formula": "YMg6Hf", "space_group": "Cmmm", "property": "relaxed structure and formation energy", "method": {"name": "r²SCAN", "program": "dft", "known_error": "On alloys and other crystals with few anions or none in our tests, it missed measured formation enthalpies by 0.05 eV per atom and volumes by 1.5% on average. Its competing phases and elements may have used any of our builds. Put on one zero, their energies agreed within 0.13 meV per atom in nine of ten, but about one magnetic run in fifty ended in another state."}, "notes": ["A learned potential took the relaxation's first steps, and DFT finished it. No distortion of lower symmetry was looked for, except any that an order of spins or orbitals brings, so the crystal may be unstable against one.", "The values with spin–orbit coupling rest on a further run, with no atom moved. All the others leave it out.", "The hull is built from a list of measured and predicted phases of these elements, in the same method. Most of those were relaxed by a learned potential and then loosely by DFT, which in a few left the potential's cell as it was.", "In our tests the cohesive energies of 22 transition metals missed by 0.4 eV per atom on average, and a compound carries its elements' errors in proportion.", "The states at the Fermi level are averaged over about 0.1 eV.", "A label such as Mg1 counts that element's sites, in the structure's order.", "The formation energy is relative to hcp Y (ferromagnetic in r²SCAN, unlike the real metal; the moments lower that metal by about 40 meV per Y atom), hcp Mg and hcp Hf.", "The relaxed crystal is itself among the listed phases, one from the Materials Project."], "caution": "Some of these results are doubtful; see the notes after them.", "structure": {"cell": {"a": 7.794, "b": 9.788, "c": 4.882}, "sites": [["Y", "2a", 0, 0, 0], ["Mg", "4e", 0.25, 0.25, 0], ["Mg", "4h", 0.2595, 0, 0.5], ["Mg", "4j", 0, 0.2563, 0.5], ["Hf", "2b", 0.5, 0, 0]], "relaxed_in": "r²SCAN", "before_relaxation": {"source": "a calculated one from the Alexandria database", "space_group": "Cmmm", "cell": {"a": 7.999, "b": 9.704, "c": 4.834}, "sites": [["Y", "2a", 0, 0, 0], ["Mg", "4e", 0.25, 0.25, 0], ["Mg", "4h", 0.2595, 0, 0.5], ["Mg", "4j", 0, 0.2564, 0.5], ["Hf", "2b", 0.5, 0, 0]]}}, "values": {"formation_energy_eV_per_atom": 0.04, "energy_above_hull_meV_per_atom": 94, "cohesive_energy_eV_per_atom": 2.55, "band_gap_eV": 0.0, "states_at_fermi_level_per_eV_per_atom": 0.43, "unenhanced_sommerfeld_coefficient_mJ_per_K2_per_mol_of_atoms": 1.0, "density_g_per_cm3": 3.68, "volume_Å3_per_atom": 23.28, "magnetic_order": "none", "formation_energy_with_spin_orbit_eV_per_atom": 0.041, "band_gap_with_spin_orbit_eV": 0.0, "states_at_fermi_level_with_spin_orbit_per_eV_per_atom": 0.43, "dimensions_of_bonding": 3, "is_polar": false, "nearest_neighbours_Å": {"Mg–Mg": 3.03, "Mg–Hf": 3.08, "Y–Mg": 3.13}, "neighbours": {"Y": "12 Mg (4 at 3.13, 4 at 3.17 and 4 at 3.50 Å)", "Mg1": "8 Mg (4 at 3.12 and 4 at 3.46 Å), 2 Y at 3.13 Å and 2 Hf at 3.13 Å", "Mg2": "8 Mg (2 at 3.03, 2 at 3.22 and 4 at 3.46 Å), 2 Hf at 3.08 Å and 2 Y at 3.17 Å", "Mg3": "8 Mg (2 at 3.03, 4 at 3.12 and 2 at 3.22 Å), 2 Hf at 3.41 Å and 2 Y at 3.50 Å", "Hf": "12 Mg (4 at 3.08, 4 at 3.13 and 4 at 3.41 Å)"}, "shortest_distances_of_other_pairs_Å": {"Y–Hf": 3.9}, "lowest_mixture_of_other_formulas": [{"formula": "Y2Mg7", "space_group": "Cmcm", "share_of_atoms": 0.562, "formation_energy_eV_per_atom": -0.092, "structure_is_by_analogy": true}, {"formula": "MgHf", "space_group": "P4/nmm", "share_of_atoms": 0.25, "formation_energy_eV_per_atom": -0.007, "structure_is_from": "Alexandria"}, {"formula": "Mg", "share_of_atoms": 0.188}], "energy_above_that_mixture_meV_per_atom": 94}, "notes_on_the_results": {"notes": ["Learned potentials relaxed some other structures of this formula and put them higher, and DFT didn't calculate them, so one may still be lower. The nearest is in space group Amm2, and is estimated to lie about 25 meV per atom higher.", "No lower state came from starting with parallel or opposed spins."]}, "run_times": {"relaxation_and_ground_state": ["The learned potential PET-MAD, first guess at the structure, which DFT may not use (8 atoms): 11 s on 4 vCPUs (AMD EPYC).", "r²SCAN single point, 7 runs (8 atoms): from 13 s (192 k-points, light settings) to 31 s (192 k-points, spin-polarised, light settings) on 4 vCPUs (Intel Xeon), summing to 2.4 min.", "r²SCAN single point, 4 runs (16 atoms, 96 k-points, spin-polarised, light settings): 7 to 28 s each on 16 vCPUs, summing to 84 s.", "r²SCAN relaxation (8 atoms, 200 k-points, 7 steps): 9 s on 16 vCPUs (Intel Xeon).", "r²SCAN single point with band energies (8 atoms, 240 k-points, bands at 222 k-points): 6 s on 16 vCPUs (AMD EPYC).", "r²SCAN single point with density of states (8 atoms, 90 k-points, 720-point k-mesh for the density of states): 19 s on 4 vCPUs (Intel Xeon).", "r²SCAN+SOC single point with density of states (8 atoms, 90 k-points, 720-point k-mesh for the density of states): 14 s on 16 vCPUs (Intel Xeon).", "Together these used 42 vCPU-minutes."]}}